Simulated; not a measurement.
{"formula": "Tl2PuCl6", "space_group": "C2/m", "property": "refractive index and optical absorption", "method": {"name": "r²SCAN+rVV10 by independent particles, moved to HSE06's gap, without excitons, local fields, phonons or spin–orbit coupling", "program": "dft", "known_error": "We have no test on magnets, and in our tests on 54 other crystals with direct gaps over 1.2 eV, it missed the refractive index measured below the gap by 3% on average."}, "notes": ["Spin–orbit coupling, which is left out, splits a partly filled f shell, and may change the gap and this spectrum markedly.", "The onsets share the error of HSE06's gap. We have no test on such magnets, and in our tests on four magnetic dioxides of actinides HSE06 missed the measured gap by 0.3 eV on average.", "Coordinates of k are in the reciprocal axes of the conventional cell.", "The remaining notes are on the crystal's structure and ground state.", "A partly filled 5f shell has several states in r²SCAN, and a calculation can end in one that is up to 0.1 eV per atom above the lowest, with another gap and another ranking of the magnetic orders.", "r²SCAN puts the filled 5f levels of plutonium too high and the empty ones too low, so the real gap may be much wider than r²SCAN's, as it was by 1.5 to 2 eV in our tests of three dioxides.", "r²SCAN+rVV10 can choose the wrong magnetic order, or give one to a crystal that really has none."], "caution": "Some of these results are doubtful; see the notes after them.", "values": {"refractive_index_at_long_wavelengths": 1.96, "electronic_permittivity": 3.82, "refractive_index_at_589_nm": 2.02, "refractive_index_at_589_nm_by_polarisation": {"along b": 1.99, "at 8° from a": 2.0, "nearly perpendicular to the ab plane": 2.06}, "birefringence_at_long_wavelengths": 0.053, "birefringence_at_589_nm": 0.073, "abbe_number": null, "onset_of_direct_absorption_at_1_per_μm_eV": 2.55, "onset_above_band_gap_eV": 0.11, "onset_of_direct_absorption_at_10_per_μm_eV": 4.98, "direct_absorption_at_589_nm_per_μm": 0, "efficiency_of_an_ideal_solar_cell_0.5_μm_thick_by_direct_absorption_percent": 6.5}, "structure": {"cell": {"a": 12.259, "b": 7.047, "c": 7.402, "beta": 125.07}, "sites": [["Tl", "4i", 0.2353, 0, 0.7256], ["Pu", "2a", 0, 0, 0], ["Cl", "4i", 0.2539, 0, 0.1835], ["Cl", "8j", 0.0404, 0.2514, 0.2889]], "relaxed_in": "r²SCAN+rVV10", "starting_structure": "a calculated one, made by putting other elements into a structure from the Materials Project or the Crystallography Open Database and relaxing it with the learned potential PET-OMat"}, "ground_state": {"method": "r²SCAN+rVV10", "program": "dft", "energy_above_hull_meV_per_atom": 0, "magnetic_order": "ferromagnetic", "kind_of_order_is_decided_in_this_method": false}, "notes_on_the_results": {"notes": ["Every transition is moved up by 1.31 eV, which makes the least direct gap 2.55 eV, as in HSE06. The band gap in HSE06 is 2.44 eV, and without phonons nothing is absorbed between the two.", "The transition across r²SCAN+rVV10's least direct gap, at a point near k = (0.11, 0.33, −0.33), is forbidden or nearly so: its Kane energy 2|p|²/m is under 0.01 eV. No transition at that point up to 3.0 eV higher has a mean Kane energy of 1 eV.", "Some polarisation reaches 1 per μm at 2.55 eV, but from 2.65 to 2.84 eV none does, and only at 2.94 eV do they all. The first polarisation lies at 53° from c and the last at 19° from c, 72° apart. In between, the strongest absorption falls back to 0.16 per μm, at 2.69 eV.", "Up to 10 eV, the mean ε₂, smoothed by 0.1 eV, has peaks of 0.80 at 4.1 eV, 2.5 at 5.8 eV and 6.6 at 8.3 eV.", "The mean index rises by 0.1154 from 656 to 486 nm, for an Abbe number of 8.8, which doesn't count, since the crystal absorbs at or near those wavelengths.", "Sunlight (AM1.5G) offers 7.0 mA/cm² above the band gap of 2.44 eV, of which a film 500 nm thick on a mirror, with no reflection at its front, absorbs 3.3 by direct transitions. With only the radiative loss of a perfect absorber with that gap, a film's efficiency would be 6.5%. That is as uncertain as the absorption near the edge.", "The shift exceeds the gap that it corrects, so the strength of the absorption near the edge is uncertain. Where that absorption is strong, the index is uncertain too, even at long wavelengths. In a magnet one shift for all transitions is crude, and those within an ion's own shell, which colour many such crystals, are missing. With Tl and Pu, spin–orbit coupling could lower the edge by anything from almost nothing to about 1.2 eV, and no value from this spectrum is corrected for that. If p, d or f levels of Tl and Pu form a band edge, spin–orbit coupling mixes them, which can brighten a weak or forbidden transition, though not one that parity forbids, and can shrink the spread between polarisations. r²SCAN+rVV10 misplaces the f levels of Pu, so the transitions from or to them are unreliable.", "A weaker band lies below the main absorption, and the onset at 1 per μm may be either's.", "The remaining notes are on the crystal's structure and ground state.", "The ground state's moments on plutonium are the spins alone, without the orbital moments that spin–orbit coupling brings. The real moments on plutonium, and their order, may be quite different, or they may vanish.", "The magnetic order is undecided, since the lowest states are too close to rank with confidence. The spins lie 7.0 Å or more apart and hardly couple, so they would be paramagnetic at all but the lowest temperatures.", "The gap depends on the order: in r²SCAN+rVV10 and on the same k-points, another state, with opposed spins and no net moment, has a gap that is 0.07 eV wider."]}, "run_times": {"this_property": ["HSE06 single point with band energies, 2 runs (9 atoms, 3×3×3 k-mesh, bands at 7 k-points, spin-polarised): 2.3 to 3.9 min each on 16 vCPUs.", "PBEsol+U single point, 2 runs (9 atoms, 2×2×2 k-mesh, spin-polarised): 7 to 8 s each on 4 vCPUs (Intel Xeon).", "PBEsol+U search for the lowest filling of the orbitals (9 atoms, 2×2×2 k-mesh, spin-polarised, light settings): 57 s on 4 vCPUs (Intel Xeon).", "r²SCAN+rVV10 single point with independent-particle optics, 2 runs (9 atoms, 144 k-points, spin-polarised): 52 s (1 k-point for the optics, 27 empty bands) and 3.8 min (59 empty bands, k·p interpolation between the k-points) on 16 vCPUs (Intel Xeon).", "Together these used 3.0 vCPU-hours."]}}